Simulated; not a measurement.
{"formula": "Ca3Pt4Ge4", "space_group": "Immm", "property": "orbital make-up of the electronic states", "method": {"name": "r²SCAN, with Löwdin's projections of the states", "program": "our DFT code", "known_error": "In our tests on 61 crystals, our DFT code and VASP agreed within 0.05 eV on a centre and 1 point on a share nine times in ten, but another choice of orbitals often changes a share by 10 to 60% of itself, and typically moves a centre by 0.1 eV, or by 0.3 for an early metal's d and 0.7 for a metal's p."}, "notes": ["Our DFT code projects the states on free atoms' orbitals, made orthogonal by Löwdin's method, and our own script averages over energy, so counts and shares are approximate.", "A shell's centre is the mean energy of the middle 80% of its filled states, over all its element's atoms, and its marks are the means around their 10% and 90% points. Its count includes its share of the bonds, so a formally empty shell has one too.", "Energies are from the Fermi level, and states are counted down to −12 eV, or −17 for Ge 4s and Ge 4p. A shell may have gaps between its marks, so its centre is a mean and needn't be a level. Weight in a distant band can pull a mark far out, and the centre too.", "Densities of states are of both spins, and are converged to about 5%, except beside narrow peaks and in dips. Those at the Fermi level are averaged over about 0.1 eV, so beside a steep edge they take in its tail.", "The rest of the states lies in shells that aren't named, such as most elements' outer s, or in no orbital, as between the atoms. Most metals' empty p shells aren't projected on, so their neighbours' counts and shares take in part of that weight.", "The empty d shell of Ca is projected on for the shares, and not for the counts.", "The d shell of Ca is wide enough to take in part of the neighbours' states, so its weight at the Fermi level can be too high.", "These states are calculated without spin–orbit coupling, which would split Pt 5d."], "structure": {"cell": {"a": 4.248, "b": 4.242, "c": 24.767}, "sites": [["Ca", "2a", 0, 0, 0], ["Ca", "4j", 0.5, 0, 0.3556], ["Pt", "4i", 0, 0, 0.2474], ["Pt", "4j", 0.5, 0, 0.0975], ["Ge", "4i", 0, 0, 0.4511], ["Ge", "4j", 0.5, 0, 0.1952]], "relaxed_in": "r²SCAN", "starting_structure": "a calculated one from the Alexandria database"}, "values": {"filled_shells": {"Pt 5d": {"electrons_per_atom": 9.1, "centre_eV": -3.71, "lower_mark_eV": -5.6, "upper_mark_eV": -2.0}, "Ge 4s": {"electrons_per_atom": 1.5, "centre_eV": -9.15, "lower_mark_eV": -10.9, "upper_mark_eV": -2.7}, "Ge 4p": {"electrons_per_atom": 3.2, "centre_eV": -3.5, "lower_mark_eV": -6.3, "upper_mark_eV": -0.6}}, "states_at_the_fermi_level_per_eV_per_atom": 0.4, "mean_states_per_eV_per_atom_in_ranges_from_the_fermi_level": {"−1.5 to 0 eV": 0.42, "−0.3 to 0 eV": 0.44, "0 to 0.3 eV": 0.43, "0 to 1.5 eV": 0.43}, "shares_at_the_fermi_level_percent": {"Ge 4p": 38, "Pt 5d": 31, "Ca 3d": 17, "Ge 4s": 3, "the rest": 11}, "states_at_the_fermi_level_per_eV_per_atom_of_its_element": {"Ca 3d": 0.25, "Pt 5d": 0.34, "Ge 4s": 0.029, "Ge 4p": 0.42}}, "ground_state": {"method": "r²SCAN", "program": "our DFT code", "energy_above_hull_meV_per_atom": 15, "magnetic_order": "none"}, "notes_on_the_results": {"notes": ["Within 1.5 eV of the Fermi level the density of states, per eV and atom and averaged over about 0.1 eV, is highest (0.50) at −0.40 eV. Within 1.5 eV of the Fermi level it is lowest (0.29) at the upper end of that range."]}, "run_times": {"this_property": ["Our DFT code, r²SCAN single point with density of states, 2 runs (11 atoms, 9×9×9 k-mesh, 16×16×16 k-mesh for the density of states): 58 to 70 s each on 16 vCPUs (AMD EPYC).", "Of these, the runs added for the analysis of the shells (methods run: r²SCAN) used 19 vCPU-minutes.", "Of these, the runs added for the analysis of the Fermi level (methods run: r²SCAN) used 15 vCPU-minutes.", "A calculation may also rest on runs that weren't added for it."]}}